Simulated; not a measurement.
{"formula": "C10H10CuN2O6P2", "space_group": "P-1", "property": "magnetic ground state among collinear orders", "method": {"name": "r²SCAN+rVV10", "program": "dft", "known_error": "On insulators without a U in our tests, it told rightly whether a magnet has a net moment or is an antiferromagnet in 124 of 135, missed measured ordered moments by 0.4 μB on average, and gave an order to 9 of 22 that really have none. Its competing phases and elements may have used any of our builds. Put on one zero, their energies agreed within 0.13 meV per atom in nine of ten, but about one magnetic run in fifty ended in another state."}, "notes": ["The moments are spins alone, and a site's is that within a sphere whose radius is about 0.4 of its atom's shortest bond.", "A label such as N1 counts that element's sites, in the structure's order.", "r²SCAN binds monovalent Cu in oxides too weakly against divalent Cu and the metal, by about 0.1 eV for each Cu atom in our test against measurement. So it makes Cu₂O unstable against CuO and Cu, though the real one is stable.", "Without a U, the gap in r²SCAN+rVV10 of a compound with moments on an open d shell can be several times too narrow."], "caution": "Some of these results are doubtful; see the notes after them.", "values": {"magnetic_order": "ferromagnetic", "kind_of_order_is_decided_in_this_method": false, "net_moment_μB_per_formula_unit": 1.0, "magnetisation_T": 0.037, "site_moments_μB": {"N1": 0.05, "N2": 0.05, "Cu": 0.68, "O2": 0.06, "O3": 0.06}, "list_of_orders": [{"order": "spins opposed in none of the Cu–Cu pairs at 3.59 Å, all at 5.21 Å, all at 7.64 Å and none at 9.01 Å", "energy_meV_per_magnetic_atom": -0.2}, {"order": "spins opposed in none of the Cu–Cu pairs at 3.59 Å, none at 5.21 Å, all at 7.64 Å and all at 9.01 Å", "energy_meV_per_magnetic_atom": -0.1}, {"order": "spins opposed in none of the Cu–Cu pairs at 3.59 Å, none at 5.21 Å, all at 7.64 Å and none at 9.01 Å", "energy_meV_per_magnetic_atom": -0.1}, {"order": "spins opposed in all of the Cu–Cu pairs at 3.59 Å, none at 5.21 Å, none at 7.64 Å and all at 9.01 Å", "energy_meV_per_magnetic_atom": -0.1}, {"order": "parallel spins", "energy_meV_per_magnetic_atom": 0}]}, "structure": {"cell": {"a": 8.279, "b": 8.699, "c": 10.471, "alpha": 66.65, "beta": 69.83, "gamma": 70.95}, "sites": [["N", "2i", 0.1505, 0.1509, 0.0945], ["N", "2i", 0.1588, 0.5331, 0.1627], ["H", "2i", 0.1121, 0.2108, 0.475], ["H", "2i", 0.1518, 0.7664, 0.3522], ["H", "2i", 0.2208, 0.3049, 0.6823], ["H", "2i", 0.2347, 0.8658, 0.6332], ["H", "2i", 0.351, 0.2798, -0.0046], ["H", "2i", 0.3792, 0.6289, 0.0419], ["H", "2i", 0.4276, 0.2079, 0.4319], ["H", "2i", 0.453, 0.7929, 0.3238], ["H", "2i", 0.4335, 0.5791, 0.7896], ["H", "2i", 0.4432, 0.9441, 0.8606], ["Cu", "2i", 0.0064, 0.6862, 0.031], ["C", "2i", 0.0818, 0.421, 0.2827], ["C", "2i", 0.0935, 0.0098, 0.1917], ["C", "2i", 0.1751, 0.3027, 0.3815], ["C", "2i", 0.1999, 0.8789, 0.2752], ["C", "2i", 0.3133, 0.1648, 0.0772], ["C", "2i", 0.3278, 0.5336, 0.1395], ["C", "2i", 0.3517, 0.3009, 0.3568], ["C", "2i", 0.3685, 0.8939, 0.2589], ["C", "2i", 0.4258, 0.0392, 0.1579], ["C", "2i", 0.429, 0.4187, 0.2342], ["P", "2i", 0.1306, 0.989, 0.7975], ["P", "2i", 0.1494, 0.5544, 0.7035], ["O", "2i", 0.1419, 0.1551, 0.8024], ["O", "2i", 0.155, 0.4765, 0.8616], ["O", "2i", 0.1795, 0.8291, 0.9194], ["O", "2i", 0.209, 0.7176, 0.6155], ["O", "2i", 0.2448, 0.9722, 0.6474], ["O", "2i", 0.2537, 0.4192, 0.6223]], "relaxed_in": "r²SCAN+rVV10", "starting_structure": "a measured one from the Crystallography Open Database"}, "ground_state": {"method": "r²SCAN+rVV10", "program": "dft", "energy_above_hull_meV_per_atom": 215}, "notes_on_the_results": {"notes": ["By their coarse meshes of k-points, the list's energies can be several meV off.", "The lowest orders that were compared lie within 1 meV per magnetic atom of each other, so in this method the crystal would order only below about 10 K, if at all, unless other pairs of spins couple more strongly.", "The magnetic order is undecided, since the lowest states are too close to rank with confidence. One of them has opposed spins and no net moment, and the values are for another.", "No state is clearly lower than this one, of those found from 17 collinear starts. The list's distances and energies, per Cu, are from rougher runs with fewer k-points, on the structure relaxed from parallel spins. With the full k-points, and relaxed only where that promised a gain, the best other state (spins opposed in none of the pairs at 3.59 Å, none at 5.21 Å, all at 7.64 Å and all at 9.01 Å) lies 0.1 meV per Cu lower. That is so slight that parallel spins are shown by convention. The gap depends on the order: in r²SCAN+rVV10 and on the same k-points, another state, with opposed spins and no net moment, has a gap that is 0.07 eV wider. The list leaves out further states, from −0.1 up."]}}